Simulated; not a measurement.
{"formula": "Ta2B", "space_group": "I4/mcm", "property": "vacancy", "of": {"defect": "Ta vacancy", "charge": 0}, "method": {"name": "r²SCAN supercell, relaxed in a fixed cell", "program": "dft", "known_error": "In 25 pure metals the vacancy's energy was 0.3 eV from the measured one on average and up to 1.1 eV off; no alloy or metallic compound was checked, and of magnetic compounds only two oxides, whose O vacancies were 0.3 and 0.9 eV too high."}, "notes": ["It is in a supercell of 48 atoms that repeats every 9.5 Å.", "The values leave out spin–orbit coupling."], "caution": "Some of these results are doubtful; see the notes after them.", "values": {"formation_energy_with_its_atom_put_in_its_element_eV": 4.09, "the_same_with_no_atom_moved_eV": 4.91, "element_as": "bcc Ta (space group Im-3m)", "change_of_net_moment_muB": 0.0}, "structure": {"cell": {"a": 5.787, "c": 4.865}, "sites": [["Ta", "8h", 0.1667, 0.6667, 0], ["B", "4a", 0, 0, 0.25]], "relaxed_in": "r²SCAN", "starting_structure": "a measured one from the Crystallography Open Database"}, "ground_state": {"method": "r²SCAN", "program": "dft", "energy_above_hull_meV_per_atom": 33, "magnetic_order": "none"}, "notes_on_the_results": {"notes": ["Another defect let the crystal relax to a form that is 9 meV per atom lower, so the crystal may be unstable, though in a metal so small a gain may come from the sampling of k-points.", "Relaxing moves the nearest atoms: 4 B by 0.19 Å outwards on average; 3 Ta by 0.15 Å inwards on average. The distances that shorten by 0.4 Å or more, to under 3.6 Å, are 4 B–B from 2.43 to 2.03 Å.", "The final run's finer k-points raised the vacancy's energy by 0.09 eV, which is included. A learned potential (PET-OMat) finds the crystal itself ready to distort, which may be its own error, so DFT started from the undistorted crystal. Other minima weren't looked for, and one may be lower.", "The crystal lies above a mixture that has elemental Ta, so Ta's chemical potential in it may be above the element's, which would raise the energy by as much."]}, "run_times": {"this_property": ["The learned potential PET-OMat, relaxations of a supercell with a vacancy (47 atoms, 1 defect position): 24 s on 16 vCPUs (AMD EPYC).", "r²SCAN relaxation in a fixed cell, 2 runs (3×3×3 k-mesh): 26 s (48 atoms, 5 steps) and 42 s (47 atoms, 7 steps) on 16 vCPUs (AMD EPYC).", "r²SCAN single point, 5 runs: from 21 s (47 atoms, 3×3×3 k-mesh) to 82 s (48 atoms, 6×6×6 k-mesh) on 16 vCPUs (AMD EPYC), summing to 4.3 min.", "r²SCAN single point, 2 runs (6 atoms): 6 s (6×6×6 k-mesh) and 10 s (12×12×12 k-mesh) on 4 vCPUs (AMD EPYC).", "Together these used 94 vCPU-minutes.", "Its runs, timed or not, include those on the perfect crystal, but not any shared ones behind its element's energy."]}}